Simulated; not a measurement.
{"formula": "Rb3Ba2PuO6", "space_group": "C2/m", "property": "refractive index and optical absorption", "method": {"name": "r²SCAN by independent particles, moved to HSE06's gap, without excitons, local fields, phonons or spin–orbit coupling", "program": "dft", "known_error": "We have no test on magnets, and in our tests on 54 other crystals with direct gaps over 1.2 eV, it missed the refractive index measured below the gap by 3% on average."}, "notes": ["Spin–orbit coupling, which is left out, splits a partly filled f shell, and may change the gap and this spectrum markedly.", "The onsets share the error of HSE06's gap. We have no test on such magnets, and in our tests on four magnetic dioxides of actinides HSE06 missed the measured gap by 0.3 eV on average.", "The remaining notes are on the crystal's structure and ground state.", "A partly filled 5f shell has several states in r²SCAN, and a calculation can end in one that is up to 0.1 eV per atom above the lowest, with another gap and another ranking of the magnetic orders.", "r²SCAN puts the filled 5f levels of plutonium too high and the empty ones too low, so the real gap may be much wider than r²SCAN's, as it was by 1.5 to 2 eV in our tests of three dioxides.", "r²SCAN can choose the wrong magnetic order, or give one to a crystal that really has none."], "caution": "Some of these results are doubtful; see the notes after them.", "values": {"refractive_index_at_long_wavelengths": 1.83, "electronic_permittivity": 3.34, "refractive_index_at_589_nm": 1.86, "refractive_index_at_589_nm_by_polarisation": {"perpendicular to the ab plane": 1.83, "at 4° from a": 1.88, "at 3° from b": 1.88}, "birefringence_at_long_wavelengths": 0.05, "birefringence_at_589_nm": 0.055, "abbe_number": 34, "onset_of_direct_absorption_at_1_per_μm_eV": 3.75, "onset_above_band_gap_eV": 0.7, "onset_of_direct_absorption_at_10_per_μm_eV": 5.09, "direct_absorption_at_589_nm_per_μm": 0, "efficiency_of_an_ideal_solar_cell_0.5_μm_thick_by_direct_absorption_percent": 0.4}, "structure": {"cell": {"a": 6.597, "b": 11.427, "c": 6.823, "beta": 108.85}, "sites": [["Rb", "2a", 0, 0, 0], ["Rb", "4g", 0, 0.3368, 0], ["Ba", "4h", 0, 0.1668, 0.5], ["Pu", "2d", 0, 0.5, 0.5], ["O", "4i", 0.2864, 0, 0.686], ["O", "8j", 0.1996, 0.3626, 0.6862]], "relaxed_in": "r²SCAN", "starting_structure": "a calculated one from the Alexandria database"}, "ground_state": {"method": "r²SCAN", "program": "dft", "energy_above_hull_meV_per_atom": 0, "magnetic_order": "antiferromagnetic"}, "notes_on_the_results": {"notes": ["Every transition is moved up by 1.75 eV, which makes the least direct gap 3.09 eV, as in HSE06. The band gap in HSE06 is 3.05 eV, and without phonons nothing is absorbed between the two.", "The transition across r²SCAN's least direct gap is forbidden or nearly so: its Kane energy 2|p|²/m is under 0.01 eV. No transition at that point up to 3.0 eV higher has a mean Kane energy of 1 eV.", "Direct absorption that is under 1 per μm, but can still matter in a thick piece, begins at the least direct gap of 3.09 eV.", "Some polarisation reaches 1 per μm at 3.72 eV, and at 4.50 eV all of them do, a spread of 0.78 eV. The first polarisation lies at 27° from b and the last at 47° from c, 87° apart. In between, the strongest absorption falls back to 0.04 per μm, at 4.06 eV.", "Up to 10 eV, the mean ε₂, smoothed by 0.1 eV, has peaks of 0.84 at 5.2 eV, 4.5 at 6.6 eV and 2.9 at 7.5 eV.", "Sunlight (AM1.5G) offers 1.6 mA/cm² above the band gap of 3.05 eV, of which a film 500 nm thick on a mirror, with no reflection at its front, absorbs 0.2. With only the radiative loss of a perfect absorber with that gap, a film's efficiency would be 0.4%. That is as uncertain as the absorption near the edge.", "The shift exceeds the gap that it corrects, so the strength of the absorption near the edge is uncertain. Where that absorption is strong, the index is uncertain too, even at long wavelengths. In a magnet one shift for all transitions is crude, and those within an ion's own shell, which colour many such crystals, are missing. With Pu, spin–orbit coupling could lower the edge by anything from almost nothing to about 1.2 eV, and no value from this spectrum is corrected for that. If p, d or f levels of Pu form a band edge, spin–orbit coupling mixes them, which can brighten a weak or forbidden transition, though not one that parity forbids, and can shrink the spread between polarisations. r²SCAN misplaces the f levels of Pu, so the transitions from or to them are unreliable.", "The remaining notes are on the crystal's structure and ground state.", "The ground state's moments on plutonium are the spins alone, without the orbital moments that spin–orbit coupling brings. The real moments on plutonium, and their order, may be quite different, or they may vanish."]}, "run_times": {"this_property": ["HSE06 single point with band energies, 2 runs (24 atoms, 18 k-points, bands at 6 k-points, spin-polarised): 53 to 65 min each on 16 vCPUs (AMD EPYC).", "PBEsol+U single point, 2 runs (24 atoms, 8 k-points, spin-polarised): 27 to 77 s each on 4 vCPUs (AMD EPYC).", "PBEsol+U single point (24 atoms, 8 k-points, spin-polarised): 43 s on 16 vCPUs (AMD EPYC).", "PBEsol+U search for the lowest filling of the orbitals (24 atoms, 8 k-points, spin-polarised, light settings): 6.5 min on 4 vCPUs (AMD EPYC).", "r²SCAN single point with independent-particle optics, with its SCF unconverged, 2 runs (24 atoms, 90 k-points, spin-polarised): 5.8 min (137 empty bands) and 8.0 min (1 k-point for the optics, 78 empty bands) on 16 vCPUs.", "r²SCAN single point with independent-particle optics, 2 runs (24 atoms, 90 k-points, spin-polarised): 6.7 min (1 k-point for the optics, 78 empty bands) and 77 min (137 empty bands, k·p interpolation between the k-points) on 32 vCPUs.", "Together these used 81 vCPU-hours."]}}